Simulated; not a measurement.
{"formula": "RuO2", "space_group": "Pa-3", "property": "the elastic constants, and the bulk, shear and Young's moduli", "method": {"name": "small strains, starting from the crystal as relaxed in LAK", "program": "VASP 6.6.1", "run_in": "LAK", "as_run": ["VASP strained the relaxed crystal, in LAK."], "in_general": "The cell is strained slightly along each independent direction, its atoms are relaxed, and the elastic constants are read from the stresses, in the ground state's own method and magnetic order. The moduli are Hill's means for a dense polycrystal at 0 K. They say how a perfect crystal gives at first, and nothing of when it yields or breaks. Our DFT code, VASP or ABINIT gives the forces and stresses, and our own scripts fit the constants to them. Outside our DFT code they also relax the atoms, and they correct VASP's stress for its cutoff.", "caveats": ["The ground state's runs didn't search the filling of the open d or f shell, so a state of lower energy, perhaps with a gap, may have been missed."]}, "notes": ["VASP strained the relaxed crystal, in LAK."], "structure": {"cell": {"a": 4.928}, "sites": [["Ru", "4a", 0, 0, 0], ["O", "8c", 0.3495, 0.3495, 0.3495]], "relaxed_in": "LAK", "starting_structure": "a calculated one from the Materials Project"}, "values": {"bulk_modulus_in_GPa": 258, "shear_modulus_in_GPa": 141, "Young's_modulus_in_GPa": 358}, "notes_on_the_results": {"notes": ["Elastic constants in GPa (atoms relaxed under strains of about 2%, averaged over magnetic domains): C₁₁ = 410, C₁₂ = 182, C₄₄ = 162.", "A polycrystal, by Hill's mean: bulk modulus 258 GPa, shear modulus 141 GPa, Young's modulus 358 GPa, Poisson's ratio 0.27."]}, "run_times": {"this_calculation": ["The learned potential PET-OMat, finite-difference Hessian to precondition DFT's relaxation, 7 runs (12 atoms): 11 to 12 s each on 4 vCPUs (Intel Xeon), summing to 82 s.", "VASP, LAK relaxation in a fixed cell for the elastic constants, 7 runs (12 atoms, 12×12×12 k-mesh, spin-polarised): from 25 min (2 steps) to 2.1 h (4 steps) on 32 vCPUs, summing to 8.8 h.", "Together these used 283 vCPU-hours."]}}